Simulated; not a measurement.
{"formula": "WO3", "space_group": "P2_1/c", "property": "relaxed structure and ground state", "method": {"name": "r²SCAN+D3", "program": "dft", "in_general": "The crystal is relaxed with density functional theory in a plane-wave PAW code, using r²SCAN+D3, with spin. That is r²SCAN, a meta-GGA functional, with the D3(BJ) correction for dispersion forces. DFT starts from a learned potential's guess (PET-MAD or PET-OMat) where that lies near the starting structure, and from the starting structure too where the guess goes far. A few collinear magnetic orders are tried wherever a moment survives, and the relaxation keeps the starting symmetry unless such an order lowers it. All this is at 0 K, for perfectly ordered crystals, without zero-point energy, spin–orbit coupling or a Hubbard U. D3 adds an attraction between pairs of atoms, whose strength goes by their elements and their numbers of neighbours. It is used with Becke–Johnson damping and without its three-body term. D4 has one, but its pair terms differ too, since they depend on charges and have other fitted numbers. In the binding between layers, chains or molecules, that difference outweighed the triples in about half of 38 crystals that we compared. For some elements the pairs' strength can change abruptly with the number of neighbours, which put steps of up to 75 meV per atom in the energies of their measured crystals as we scaled the cells. Such steps turned up with Cr, Mn, Fe, Co, Ni, Ge, Mo, Tc, Ru, Pd, In, Sn, W, Re, Tl and Pb, though seldom with some of them."}, "notes": ["The dispersion term of r²SCAN+D3 can change abruptly with an atom's number of neighbours. As we scaled measured crystals' cells, this put steps of up to 8 meV per atom in the energies of some with W. We didn't check this crystal or its elements' references for such a step. One could make its cell and energy wrong."], "caution": "Some of these results are doubtful; see the notes after them.", "values": {"volume_Å3_per_atom": 13.08, "density_g_per_cm3": 7.36, "formation_energy_eV_per_atom": -2.306, "band_gap_eV": 2.14, "least_direct_gap_eV": 2.14, "magnetic_order": "none"}, "structure": {"cell": {"a": 7.305, "b": 7.479, "c": 10.482, "beta": 133.03}, "sites": [["W", "4e", 0.0357, 0.0292, 0.2809], ["W", "4e", 0.4699, 0.5228, 0.7157], ["O", "4e", 0.0206, 0.241, 0.7264], ["O", "4e", 0.2067, 0.0219, 0.9949], ["O", "4e", 0.2182, 0.0452, 0.5066], ["O", "4e", 0.2841, 0.5382, 0.2852], ["O", "4e", 0.2876, 0.5379, 0.7878], ["O", "4e", 0.4938, 0.7404, 0.2095]], "relaxed_in": "r²SCAN+D3", "starting_structure": "a measured one from the Crystallography Open Database", "before_relaxation": {"space_group": "P2_1/c", "cell": {"a": 7.306, "b": 7.54, "c": 10.527, "beta": 133.06}, "sites": [["W", "4e", 0.0269, 0.0353, 0.2807], ["W", "4e", 0.4606, 0.5269, 0.7141], ["O", "4e", 0.0219, 0.2432, 0.7318], ["O", "4e", 0.2088, 0.016, 0.9944], ["O", "4e", 0.2219, 0.0383, 0.5046], ["O", "4e", 0.2813, 0.5364, 0.2839], ["O", "4e", 0.2919, 0.535, 0.7894], ["O", "4e", 0.4992, 0.7395, 0.2152]]}}, "measured": ["Measured at an unlisted temperature: a = 7.306 Å, b = 7.540 Å, c = 10.527 Å and β = 133.06° (Loopstra and Rietveld, Acta Crystallographica B 25, 1420, 1969; COD 2106382). The relaxed volume is 1.2% smaller. In the measured cell, the relaxed fractional coordinates put every atom within 0.08 Å of its measured place."], "notes_on_the_results": {"notes": ["Relaxed WO₃: space group P2_1/c, 32 atoms in the primitive cell, 13.08 Å³ per atom, 7.36 g/cm³", "Neighbours: W1 and W2 have 6 O at 1.76 to 2.16 Å [WO₆ octahedron, uneven bonds, angles 79 to 101°]. O1, O2, O3 and O6 have 2 W (1 at 1.76 to 1.79 and 1 at 2.05 to 2.16 Å) (153 to 161° apart). O4 and O5 have 2 W at 1.86 to 1.93 Å (154 to 158° apart). The shortest W–W distance is 3.69 Å.", "DFT ends in this structure both from the starting structure and from a learned potential's guess.", "Formation energy: −2.306 eV per atom, from bcc W (space group Im-3m) and O₂ molecules.", "D3's coefficients for W aren't steady in this crystal. As its lengths go from 85% to 102%, their change moves D3's energy by 9.6 meV per atom, by the program s-dftd3. In our tests of HSE06+D3, crystals in which it moved by over 8 meV per atom typically came out 2% larger in volume than in r²SCAN+rVV10, and others 3% smaller. So this cell and its energy may be false.", "Magnetism: no moments survive from a start with parallel spins.", "Band gap (r²SCAN+D3): 2.14 eV, direct, at Γ."], "on_the_method": {"caveats": ["D3's coefficients for W aren't steady in this crystal. As its lengths go from 85% to 102%, their change moves D3's energy by 9.6 meV per atom, by the program s-dftd3. In our tests of HSE06+D3, crystals in which it moved by over 8 meV per atom typically came out 2% larger in volume than in r²SCAN+rVV10, and others 3% smaller. So this cell and its energy may be false.", "D3's coefficients change steeply with this crystal's size, which may have given it a false cell, energy, modulus or magnetic order."]}}, "run_times": {"this_calculation": ["The learned potential PET-MAD, first guess at the structure, which DFT may not use (32 atoms): 19 s on 4 vCPUs (Intel Xeon).", "r²SCAN+D3 single point, 3 runs (32 atoms): from 14 s (3×3×3 k-mesh, spin-polarised) to 36 s (96 k-points) on 16 vCPUs, summing to 64 s.", "r²SCAN+D3 relaxation, 2 runs (32 atoms, 3×3×3 k-mesh): 8 s (5 steps) and 12 s (9 steps) on 16 vCPUs (Intel Xeon).", "r²SCAN+D3 single point with band energies, 2 runs (32 atoms, 24 k-points): 12 s (bands at 46 k-points) and 19 s (bands at 15 k-points) on 16 vCPUs.", "s-dftd3, D3 dispersion energies at several volumes (32 atoms): 1 s on 4 vCPUs (AMD EPYC).", "Together these used 32 vCPU-minutes."]}}